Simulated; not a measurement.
{"title": "Diffusion of B through HfC, as an interstitial", "series": ["B in conducting carbides, between the sites", "Light impurities in HfC, between the sites"], "method": "Plane-wave PAW DFT in VASP 6.6.1, in a neutral periodic cell of the ideal crystal, of fixed size, with no spin–orbit coupling. The supercells have no spin, though PBEsol tested the guest's main structures for a moment. The learned potentials PET-OMat-S 1.0 and PET-MAD-S 1.6 proposed structures and shaped the optimiser's steps, and give none of the values. r²SCAN relaxed them with quicker settings: a coarse 2×2×2 k-mesh, a smearing of 0.2 eV, a cutoff of 400 eV, and softer PAW datasets, some with fewer semicore shells. Those also gave the guest's force constants, by central differences with the host held still. Its final energies are single points at 500 eV, with the recommended or harder datasets, on a 5×5×5 mesh in the coarse mesh's density (Harris's energy), extrapolated from a smearing of 0.1 eV to none. For those each structure was given any symmetry that it had within 0.1 Å, and stretched to those datasets' lattice, which was relaxed at 800 eV. r²SCAN+rVV10, PBEsol and RPBE gave single points at those structures on the coarse mesh, stretched to each one's own lattice (for r²SCAN+rVV10 only to first order, by the pressure), and take r²SCAN's correction for the mesh and its force constants. Each relaxed its own gases and elements.", "search": "Between them the potentials found 15 forms and tried 30 paths. r²SCAN's runs on those that could matter numbered 4 for single points, 1 for relaxations and 1 for searches for saddles. Each new saddle that converged was followed down to its ends. Twenty random cases were searched again, harder and from another seed but with the same potentials. They gave no path that was over 0.02 eV (1%) lower. The guest may push out a host atom that stays near, but the crystal has no other defect. In a real film, grain boundaries are often much faster than the lattice.", "definitions": "A migration barrier is the highest saddle of the lowest path found on which the guest can travel without end in those directions, over its lowest form. Directions are on the conventional cell's three axes. The diffusivity is a lone interstitial's, from harmonic transition-state theory for each hop found, summed over the crystal's network of them. It counts only the guest's own vibrations, and leaves out the host's, tunnelling, recrossing, expansion, melting and changes of phase. The theory fails where a barrier is under a few kT, and an error of 0.1 eV is 0.75 decades at 400 °C. The activation energy and D₀ are those of the tangent to ln D against 1/kT. The permeability is the interstitials' steady flux times a film's thickness, with 1 bar of each named gas on one side and no guest on the other. It assumes a dilute solution, surfaces in equilibrium with the gases, and that no compound of the guest forms, so under a reactive gas it's only a coefficient, to be scaled down to the guest's real activity. A relaxation volume is the defect's swelling of the crystal at a fixed shape: the rise in the cell's pressure times its volume, over the bulk modulus for an even scaling of the perfect crystal. A free crystal's can differ much where the crystal is anisotropic or its atoms shift under pressure, and a small one even in sign. The strain energy is roughly what the even swelling would release, and hasn't been taken off.", "known_errors": "The main method was set against measurements of B, C, N or O in compounds: 1 of its activation energies was off by 8% (0.17 eV too high). That had too few cases for a verdict. Any other quantity here is unchecked. In tests, a still finer mesh moved barriers by up to 0.04 eV (3%) in eight cases, harder datasets at 600 eV by up to 0.01 eV (1%) in six, and a self-consistent density by as much in five. The fine mesh's own correction can be 0.2 eV (about 10%), so the path that the coarse one chose may not be quite the lowest. The cell's size wasn't tested. Relaxation volumes come from the coarse mesh, and were up to 12% off for five interstitials, and probably about 20% for copper's vacancy, though one doubtful test gave 50%. A hop that seemed to lie well under the highest had only one single point, which can miss its top.", "host": {"name": "HfC", "structure": "rock salt", "space_group": "Fm-3m (225)", "r²SCAN lattice constants, Å": [4.639, 4.639, 4.639], "r²SCAN bulk modulus, under a uniform stretch with no relaxation, GPa": 252, "supercell": "128 sites, about 13 Å or more from their images", "formation energy, eV per atom": {"r²SCAN": -1.16, "r²SCAN+rVV10": -1.17, "PBEsol": -1.01, "RPBE": -0.98}, "r²SCAN mean Bader charges, e": {"Hf": 2.0, "C": -2.0}}, "traps": "In r²SCAN, the C vacancy binds this guest by 2.94 eV. In r²SCAN, the Hf vacancy binds this guest by 4.97 eV. That vacancy isn't a plain one: when alone a host atom leaves its site, and with the guest a host atom leaves its site. With vacancies in equilibrium, r²SCAN has at most about 10^-10 of the guests as interstitials at 400 °C. So a measured diffusivity would be that much lower, unless the guest moves faster with vacancies, which wasn't calculated. Such traps lower the effective diffusivity, but not the steady permeation by interstitials.", "values": {"migration barrier in all three dimensions, eV": {"static": {"r²SCAN": 0.62, "r²SCAN+rVV10": 0.66, "PBEsol": 0.81, "RPBE": 0.62}, "with zero-point energies": {"r²SCAN": 0.62, "r²SCAN+rVV10": 0.66, "PBEsol": 0.81, "RPBE": 0.62}}, "agreement": "r²SCAN, r²SCAN+rVV10, PBEsol and RPBE put the lowest static barrier from 0.62 to 0.81 eV, a spread of 31% of r²SCAN's value.", "diffusivity": {"log₁₀ D, with D in m²/s": {"100 °C": {"r²SCAN": -15.5, "r²SCAN+rVV10": -15.9, "PBEsol": -18.1, "RPBE": -15.4}, "400 °C": {"r²SCAN": -11.6, "r²SCAN+rVV10": -11.9, "PBEsol": -13.1, "RPBE": -11.6}, "800 °C": {"r²SCAN": -9.9, "r²SCAN+rVV10": -10.0, "PBEsol": -10.8, "RPBE": -9.9}}, "activation energy at 400 °C, eV": {"r²SCAN": 0.64, "r²SCAN+rVV10": 0.67, "PBEsol": 0.83, "RPBE": 0.63}, "log₁₀ D₀ at 400 °C, with D₀ in m²/s": {"r²SCAN": -6.9, "r²SCAN+rVV10": -6.9, "PBEsol": -6.9, "RPBE": -6.9}}, "log₁₀ of the permeability, in atoms m⁻¹ s⁻¹": {"under B₂H₆ and H₂": {"100 °C": {"r²SCAN": -20.1, "r²SCAN+rVV10": -19.5, "PBEsol": -19.2, "RPBE": -18.2}, "400 °C": {"r²SCAN": 1.2, "r²SCAN+rVV10": 1.5, "PBEsol": 1.7, "RPBE": 2.2}, "800 °C": {"r²SCAN": 11.1, "r²SCAN+rVV10": 11.3, "PBEsol": 11.4, "RPBE": 11.8}}}}, "the lowest form, in r²SCAN": {"form": "The guest lies 1.71 Å from the nearest site, which is one of Hf.", "guest's nearest atoms' distances, Å": {"C": [1.7, 1.7, 1.7], "Hf": [2.12]}, "guest's Bader charge, e": 0.93, "guest's Bader volume, Å³": 4.2, "quanta of the guest's vibrations, meV": [81, 81, 94], "relaxation volume, Å³": 7.4, "strain energy of the fixed cell, eV": 0.03, "atoms around the guest (x y z from it, Å)": "C -1.15 0.88 0.88; C 0.88 -1.15 0.88; C 0.88 0.88 -1.15; Hf 1.22 1.22 1.22; Hf -1.44 -1.44 1.03; Hf -1.44 1.03 -1.44; Hf 1.03 -1.44 -1.44; C -1.36 -1.36 -1.36"}, "the highest saddle for travel in all three dimensions, in r²SCAN": {"on a hop in which": "the guest moves 2.03 Å", "form": "The guest lies 1.64 Å from the nearest site, which is one of Hf.", "guest's nearest atoms' distances, Å": {"C": [1.48, 1.48]}, "guest's Bader charge, e": 1.17, "guest's Bader volume, Å³": 4.1, "quanta of the guest's vibrations across the path, meV": [124, 134], "relaxation volume, Å³": 10.3, "strain energy of the fixed cell, eV": 0.05, "atoms around the guest (x y z from it, Å)": "C -1.04 0.00 -1.04; C 1.04 0.00 1.04; Hf -1.46 0.00 1.46; Hf 1.46 0.00 -1.46; Hf 1.14 2.32 1.14; Hf -1.14 2.32 -1.14; Hf -1.14 -2.32 -1.14; Hf 1.14 -2.32 1.14; C 1.20 2.32 -1.20; C -1.20 -2.32 1.20; C 1.20 -2.32 -1.20; C -1.20 2.32 1.20"}, "path": {"about": "These hops can be repeated without end, with any steps between forms that differ by under 0.35 Å, which are taken to have no barrier and aren't listed. Energies here are r²SCAN's with the quicker settings, which can be 0.1 eV or more off, over form A, which is the lowest. A form with no energy wasn't fully relaxed in DFT, and its shape may be a learned potential's.", "forms": {"A": {"energy, eV": 0.0, "form": "The guest lies 1.71 Å from the nearest site, which is one of Hf.", "guest's nearest atoms' distances, Å": {"C": [1.7, 1.7, 1.7], "Hf": [2.12]}}}, "hops": [{"from": "A", "to": "A", "in which": "the guest moves 2.03 Å", "top, eV": 0.71}]}, "run_times": ["a perfect crystal, relaxed in r²SCAN in VASP, 5 runs (2 to 12 atoms): 63 to 417 s each on 32 vCPUs (AMD EPYC, Intel Xeon).", "a perfect crystal, relaxed in PBEsol in VASP, 4 runs (2 to 12 atoms): 49 to 209 s each on 32 vCPUs (AMD EPYC, Intel Xeon).", "a perfect crystal, relaxed in RPBE in VASP, 4 runs (2 to 12 atoms): 35 to 324 s each on 32 vCPUs (AMD EPYC, Intel Xeon).", "a perfect crystal, relaxed in r²SCAN+rVV10 in VASP, 4 runs (2 to 12 atoms): 68 to 400 s each on 32 vCPUs (AMD EPYC, Intel Xeon).", "a reference gas, relaxed in r²SCAN in VASP, with its vibrations, 2 runs (2 to 8 atoms): 197 to 926 s each on 16 vCPUs (AMD EPYC).", "a reference gas, relaxed in PBEsol in VASP, with its vibrations, 2 runs (2 to 8 atoms): 195 to 347 s each on 16 vCPUs (AMD EPYC).", "a reference gas, relaxed in RPBE in VASP, with its vibrations, 2 runs (2 to 8 atoms): 90 to 338 s each on 16 vCPUs (AMD EPYC).", "a reference gas, relaxed in r²SCAN+rVV10 in VASP, with its vibrations, 2 runs (2 to 8 atoms): 550 to 2,376 s each on 16 vCPUs (AMD EPYC).", "single points in r²SCAN and r²SCAN+rVV10 in VASP, with Bader charges by critic2, and r²SCAN's levels on the fine mesh, 3 runs (128 to 129 atoms): 4,902 to 6,426 s each on 32 vCPUs (AMD EPYC, Intel Xeon).", "a PBEsol single point in VASP, on the coarse mesh, 3 runs (128 to 129 atoms): 1,037 to 1,197 s each on 16 vCPUs (AMD EPYC).", "a RPBE single point in VASP, on the coarse mesh, 3 runs (128 to 129 atoms): 1,494 to 1,956 s each on 16 vCPUs (Intel Xeon).", "a search for forms and paths with the learned potential PET-OMat-S 1.0, which only proposes structures (129 atoms): 349 s on 8 vCPUs (AMD EPYC).", "a search for forms and paths with the learned potential PET-MAD-S 1.6, which only proposes structures (129 atoms): 481 s on 8 vCPUs (AMD EPYC).", "the choice of the next runs, with any further paths from the learned potential PET-OMat-S 1.0, 3 runs: 2 to 187 s each on 4 vCPUs (AMD EPYC).", "a r²SCAN single point in VASP, to screen a proposed structure, 4 runs (129 atoms): 1,080 to 2,329 s each on 16 vCPUs (AMD EPYC).", "a r²SCAN relaxation in VASP, with the guest's force constants (129 atoms): 7,000 s on 32 vCPUs (AMD EPYC).", "a r²SCAN search for a saddle in VASP, with the guest's force constants and a descent to its ends (129 atoms): 4,278 s on 32 vCPUs (Intel Xeon).", "PBEsol single points in VASP, with and without spin, 2 runs (129 atoms): 2,004 to 2,128 s each on 16 vCPUs (AMD EPYC)."]}